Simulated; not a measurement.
{"material": "amorphous SiO₂/largely crystalline HfO₂ with an oxide layer of 75% Sc and 25% Ti", "family": "dipole layers between amorphous silica and largely crystalline hafnia", "design": {"dopant": "Ti", "codopant": "Sc", "share": 75}, "added_cations_1e14_per_cm2": {"Sc": 5.44, "Ti": 1.81}, "method": "Learned potentials made this structure. NEP89 quenched the two films, and PET-MAD relaxed them, and then, with every mass set to 25 u, melted the middle of the stack at 5000 K, held it at 3200 K for 4.5 ps, cooled it to 1400 K in 9 ps and then to 100 K, and relaxed it. r²SCAN at 500 eV (PAW, Γ point, dipole correction) then relaxed it for up to 12 steps, towards 0.12 eV/Å. Atoms tagged 0 stayed where the potentials put them, and those tagged 2 moved as one body. The undoped stacks' and crystalline oxides' values were calculated beforehand in the DFT code, with the same PAW files. A threshold shift is the vacuum step of a blank, which is the same stack with a layer of HfO₂, less this stack's.", "check_against_measurements": "This method missed its check: for six elements, differences between mean shifts were 0.32 V off, where 0.25 was allowed and predicting no change gives 0.44. That supports a large change's direction, and not its size. The other quantities are unchecked. Measured with Sc alone, in other stacks: −0.05 V for a whole film of its oxide, with fixed charge taken out (Adachi et al., ECS Transactions 11(4), 157, 2007). Measured with Ti alone, in other stacks: about +0.25 V for 1 nm of its oxide (Maeng et al., Applied Physics Letters 96, 082905, 2010).", "limits": "There is no silicon channel, gate metal or fixed charge, and the layer was put at the interface by hand. The potentials have no explicit long-range electrostatics. PET-MAD's energies favour large dipoles more than r²SCAN's do, so it probably exaggerates differences between layers. The slab's free faces can set its gap. The melt's height is fixed by an assumed volume for each oxide, which the added thickness mostly repeats.", "note": "This is one small glass. Its step scatters from glass to glass by 0.6 to 1.2 V, depending on the layer, so only the mean of many is a prediction. A state's shares are as the DFT code divides it among the atoms, and another division would give other shares.", "zero_of_the_shifts": "The blank only adds HfO₂ to HfO₂, which should shift nothing, yet its vacuum step lies 0.26 ± 0.05 V from that of the stack with no layer, for an unknown cause. So the zero of these shifts is unsure by about that much, and those from the blank were mostly more negative than the measured ones. This layer's mean shift is negative from the blank and positive from the stack with no layer, so the calculation doesn't show which way it moves a threshold.", "threshold_shift_of_all_cells_V": {"mean": -0.134, "standard_error": 0.06, "cells": 128, "mean_from_the_stack_with_no_layer": 0.131}, "r2SCAN": {"vacuum_step_hafnia_less_silica_eV": -2.155, "slab_gap_eV": 3.542, "highest_filled_state_shares": {"O": 0.95, "Si": 0.02, "Hf": 0.0, "Sc": 0.02, "Ti": 0.0}, "lowest_empty_state_shares": {"O": 0.43, "Si": 0.0, "Hf": 0.53, "Sc": 0.03, "Ti": 0.01}, "threshold_shift_V": 0.879, "largest_force_left_eV_per_angstrom": 0.081, "dopants": {"Sc": {"effective_coordination_number": 4.53, "oxygen_bond_angstrom": 2.058, "share_of_its_oxygens_on_Si": 0.46, "share_of_its_oxygens_on_Hf": 0.62}, "Ti": {"effective_coordination_number": 3.82, "oxygen_bond_angstrom": 1.814, "share_of_its_oxygens_on_Si": 0.62, "share_of_its_oxygens_on_Hf": 0.25}}, "Si_O_Si_bridges": 38, "oxygens_on_one_Si": 20, "O_O_bonds": 0}, "structure_from_the_learned_potentials": {"cell_angstrom": [10.5, 10.5, 29.0], "elements": "O O O O O O Si O Si Si Si O O O O O Si Si Si O O O O O O Si Si Si O O O Si O O O O Si O O O O Si O O O O Si Si O O Si Si O O Si O O O O O Si Si Si Si O O O Si O O O Si O O Hf O O Hf Hf Hf O O O Hf O O O O Hf O O O Hf O O Hf O O O O Hf O Hf O O Hf O O O O O O Hf Hf Hf O Hf Hf O O O Hf Hf O Hf O O O Hf O Hf O O O O O O O O Hf Hf O O Hf Sc O Sc O Sc O O O Sc O Sc Sc O O O O O O Ti O Ti", "tags": "010001100100101110101101100111011110100001101111011100001100000110101010222211121121122122122121222111221222211122111111122211121211212121222211111111111111111111111", "positions_angstrom": [[2.609, 7.785, 8.406], [6.482, 7.896, 11.976], [5.663, 5.964, 8.622], [4.306, 8.141, 6.457], [8.296, 1.01, 6.294], [8.041, 1.707, 15.002], [3.378, 10.392, 15.117], [8.242, 5.737, 7.617], [5.286, 4.387, 8.556], [9.518, 2.438, 12.034], [10.488, 8.053, 6.571], [6.395, 3.799, 7.547], [3.66, 8.627, 11.947], [2.153, 3.563, 5.837], [5.383, 3.83, 10.055], [1.58, 9.94, 8.782], [2.322, 4.696, 11.613], [8.825, 5.439, 6.131], [1.317, 8.385, 9.075], [3.838, 4.085, 7.894], [4.342, 1.48, 9.909], [1.268, 4.689, 12.822], [0.274, 1.742, 6.127], [2.992, 6.174, 11.656], [5.749, 2.083, 17.352], [6.728, 1.001, 6.624], [0.624, 3.317, 6.371], [5.648, 3.55, 16.612], [7.779, 6.885, 9.906], [0.191, 0.147, 10.84], [6.477, 1.127, 8.252], [5.461, 0.432, 9.329], [10.346, 1.327, 12.994], [9.15, 3.576, 13.11], [6.277, 0.004, 10.69], [6.797, 8.0, 7.641], [0.801, 3.349, 9.504], [1.538, 8.068, 6.053], [9.853, 0.628, 8.322], [2.889, 5.972, 6.382], [6.051, 10.086, 6.2], [2.379, 7.663, 11.842], [1.514, 1.911, 9.389], [4.785, 4.361, 5.477], [5.66, 2.134, 12.079], [1.669, 4.55, 10.13], [6.793, 0.983, 11.888], [0.609, 0.569, 9.377], [9.567, 6.902, 5.833], [10.124, 3.077, 10.641], [7.811, 0.171, 14.634], [7.957, 7.433, 11.45], [9.976, 4.324, 5.802], [4.895, 9.647, 8.522], [7.15, 6.618, 8.434], [6.222, 2.207, 5.64], [3.46, 8.984, 16.004], [1.3, 8.024, 10.649], [7.487, 4.775, 5.368], [0.604, 3.731, 7.926], [3.409, 4.463, 6.36], [5.507, 8.925, 7.203], [6.265, 3.812, 5.926], [4.631, 2.717, 10.959], [1.338, 7.958, 13.094], [0.049, 7.833, 8.223], [1.79, 10.248, 14.574], [2.859, 7.511, 6.822], [8.732, 6.387, 12.432], [9.984, 9.557, 6.222], [8.899, 9.837, 17.886], [9.77, 0.587, 6.715], [8.849, 3.618, 21.618], [1.856, 8.87, 21.625], [7.099, 10.283, 22.103], [3.599, 1.224, 23.632], [7.092, 4.702, 19.786], [3.61, 0.554, 18.12], [2.606, 4.244, 15.373], [5.351, 2.37, 23.206], [1.728, 10.251, 18.128], [3.788, 4.825, 19.981], [3.604, 8.915, 23.583], [10.448, 0.831, 18.268], [3.514, 7.443, 19.789], [1.852, 6.148, 21.815], [7.102, 6.474, 23.627], [2.071, 4.679, 17.279], [7.101, 5.033, 22.102], [1.852, 3.62, 21.62], [9.186, 9.761, 14.505], [5.354, 3.616, 21.619], [3.6, 10.282, 22.106], [9.139, 7.134, 17.895], [8.851, 8.867, 21.621], [7.362, 6.001, 17.963], [0.102, 6.474, 23.629], [5.35, 0.896, 21.817], [7.101, 1.225, 23.628], [5.2, 7.794, 14.306], [0.227, 5.906, 17.162], [10.484, 10.021, 19.945], [8.85, 2.371, 23.203], [3.602, 3.665, 23.577], [1.797, 7.133, 17.926], [1.853, 7.619, 23.207], [1.851, 0.897, 21.817], [0.1, 1.225, 23.63], [3.603, 6.472, 23.628], [3.75, 2.108, 19.235], [5.106, 7.121, 17.838], [2.606, 6.138, 15.024], [0.101, 10.284, 22.106], [3.601, 5.033, 22.101], [8.968, 8.482, 19.571], [7.047, 9.908, 15.9], [5.222, 3.339, 19.576], [3.481, 5.948, 18.374], [6.926, 2.069, 19.678], [8.575, 1.945, 17.797], [10.256, 4.723, 15.558], [5.352, 7.62, 23.203], [1.851, 2.37, 23.205], [0.1, 8.916, 23.581], [5.295, 8.498, 19.538], [3.648, 9.914, 19.918], [10.426, 2.323, 19.509], [8.851, 0.894, 21.815], [1.758, 8.574, 19.528], [5.349, 8.868, 21.618], [7.063, 0.6, 18.175], [7.1, 9.947, 19.889], [5.352, 6.145, 21.813], [1.852, 2.64, 14.439], [7.099, 8.916, 23.578], [9.184, 4.654, 18.086], [7.101, 3.667, 23.579], [5.344, 9.86, 17.942], [0.098, 3.667, 23.576], [0.101, 5.035, 22.102], [8.852, 7.62, 23.206], [8.852, 6.146, 21.815], [0.137, 7.474, 19.957], [8.631, 3.223, 19.486], [8.917, 3.122, 16.058], [0.105, 1.641, 16.313], [10.315, 9.532, 12.357], [5.116, 4.532, 17.861], [5.522, 8.355, 16.134], [7.129, 7.415, 19.455], [3.402, 3.455, 11.722], [7.139, 4.2, 16.435], [9.974, 5.281, 13.446], [0.053, 7.443, 15.778], [8.798, 8.457, 16.183], [1.884, 7.923, 15.065], [6.936, 0.008, 13.219], [4.458, 10.363, 13.961], [7.234, 7.202, 16.303], [8.203, 1.63, 11.546], [3.4, 1.087, 16.2], [8.868, 8.771, 11.475], [0.771, 1.311, 14.613], [4.528, 3.751, 15.485], [5.228, 8.832, 12.908]]}, "structure_after_r2SCAN": {"cell_angstrom": [10.5, 10.5, 29.0], "elements": "O O O O O O Si O Si Si Si O O O O O Si Si Si O O O O O O Si Si Si O O O Si O O O O Si O O O O Si O O O O Si Si O O Si Si O O Si O O O O O Si Si Si Si O O O Si O O O Si O O Hf O O Hf Hf Hf O O O Hf O O O O Hf O O O Hf O O Hf O O O O Hf O Hf O O Hf O O O O O O Hf Hf Hf O Hf Hf O O O Hf Hf O Hf O O O Hf O Hf O O O O O O O O Hf Hf O O Hf Sc O Sc O Sc O O O Sc O Sc Sc O O O O O O Ti O Ti", "tags": "010001100100101110101101100111011110100001101111011100001100000110101010222211121121122122122121222111221222211122111111122211121211212121222211111111111111111111111", "positions_angstrom": [[2.609, 7.785, 8.406], [6.454, 7.865, 11.757], [5.663, 5.964, 8.622], [4.306, 8.141, 6.457], [8.296, 1.01, 6.294], [7.847, 1.545, 14.595], [3.123, 10.286, 14.6], [8.242, 5.737, 7.617], [5.286, 4.387, 8.556], [9.338, 2.494, 11.953], [10.488, 8.053, 6.571], [6.395, 3.799, 7.547], [3.578, 8.687, 11.514], [2.153, 3.563, 5.837], [5.39, 3.817, 10.051], [1.601, 9.968, 8.738], [2.337, 4.732, 11.576], [8.825, 5.439, 6.131], [1.312, 8.417, 9.035], [3.838, 4.085, 7.894], [4.268, 1.515, 9.802], [1.513, 4.855, 12.996], [0.274, 1.742, 6.127], [3.068, 6.162, 11.417], [5.489, 1.854, 16.713], [6.728, 1.001, 6.624], [0.624, 3.317, 6.371], [5.408, 3.332, 15.998], [7.856, 6.816, 9.866], [0.261, 0.122, 10.823], [6.477, 1.127, 8.252], [5.396, 0.467, 9.261], [10.088, 1.319, 12.865], [9.138, 3.678, 13.036], [6.154, -0.0, 10.62], [6.797, 8.0, 7.641], [0.694, 3.355, 9.505], [1.538, 8.068, 6.053], [9.853, 0.628, 8.322], [2.889, 5.972, 6.382], [6.051, 10.086, 6.2], [2.397, 7.616, 11.664], [1.481, 1.953, 9.437], [4.785, 4.361, 5.477], [5.493, 2.09, 12.059], [1.428, 4.584, 10.253], [6.65, 0.993, 11.797], [0.622, 0.58, 9.36], [9.567, 6.902, 5.833], [9.95, 3.048, 10.539], [7.703, -0.004, 14.316], [7.97, 7.492, 11.338], [9.976, 4.324, 5.802], [4.895, 9.647, 8.522], [7.15, 6.618, 8.434], [6.222, 2.207, 5.64], [3.265, 8.972, 15.615], [1.195, 8.008, 10.602], [7.487, 4.775, 5.368], [0.604, 3.731, 7.926], [3.409, 4.463, 6.36], [5.507, 8.925, 7.203], [6.265, 3.812, 5.926], [4.562, 2.711, 10.888], [1.456, 7.691, 12.999], [0.049, 7.833, 8.223], [1.585, 10.085, 13.983], [2.859, 7.511, 6.822], [8.749, 6.539, 12.416], [9.984, 9.557, 6.222], [8.691, 9.601, 17.355], [9.77, 0.587, 6.715], [8.554, 3.398, 21.025], [1.561, 8.649, 21.032], [6.804, 10.063, 21.51], [3.304, 1.003, 23.039], [6.78, 4.5, 19.218], [3.332, 0.334, 17.536], [2.355, 4.161, 14.919], [5.056, 2.15, 22.613], [1.436, 10.052, 17.565], [3.528, 4.661, 19.35], [3.309, 8.694, 22.99], [10.164, 0.639, 17.753], [3.23, 7.253, 19.114], [1.557, 5.927, 21.222], [6.807, 6.254, 23.034], [1.769, 4.474, 16.91], [6.806, 4.813, 21.509], [1.556, 3.399, 21.028], [9.061, 9.582, 14.195], [5.059, 3.396, 21.026], [3.305, 10.062, 21.514], [8.798, 6.91, 17.327], [8.556, 8.647, 21.028], [6.978, 5.809, 17.398], [-0.193, 6.254, 23.037], [5.054, 0.676, 21.225], [6.806, 1.004, 23.035], [4.874, 7.74, 13.816], [-0.032, 5.676, 16.835], [10.233, 9.752, 19.399], [8.555, 2.151, 22.61], [3.307, 3.445, 22.984], [1.531, 7.098, 17.221], [1.558, 7.398, 22.614], [1.556, 0.677, 21.224], [-0.195, 1.005, 23.037], [3.308, 6.252, 23.035], [3.484, 1.891, 18.634], [4.973, 6.913, 17.308], [2.932, 6.063, 15.256], [-0.194, 10.064, 21.513], [3.306, 4.813, 21.508], [8.699, 8.246, 18.989], [6.867, 9.721, 15.517], [4.914, 3.163, 18.98], [3.236, 5.78, 17.675], [6.605, 1.864, 19.084], [8.32, 1.72, 17.247], [10.279, 4.462, 15.238], [5.057, 7.399, 22.61], [1.556, 2.15, 22.612], [-0.195, 8.695, 22.988], [5.035, 8.291, 18.975], [3.345, 9.708, 19.345], [10.081, 2.065, 19.055], [8.556, 0.674, 21.222], [1.49, 8.398, 18.935], [5.054, 8.648, 21.026], [6.803, 0.387, 17.585], [6.835, 9.739, 19.311], [5.057, 5.925, 21.22], [1.785, 2.527, 13.906], [6.804, 8.696, 22.985], [8.911, 4.425, 17.574], [6.806, 3.447, 22.986], [5.075, 9.661, 17.408], [-0.197, 3.446, 22.984], [-0.194, 4.814, 21.51], [8.557, 7.399, 22.613], [8.557, 5.926, 21.223], [-0.105, 7.167, 19.253], [8.311, 2.992, 18.92], [8.751, 3.008, 15.519], [-0.037, 1.592, 15.923], [10.369, 9.406, 12.229], [4.888, 4.341, 17.246], [5.301, 8.187, 15.629], [6.865, 7.21, 18.937], [3.326, 3.454, 11.61], [6.902, 3.995, 15.864], [10.009, 5.451, 13.382], [-0.203, 6.999, 15.183], [8.582, 8.138, 15.645], [1.823, 7.645, 15.017], [6.8, -0.146, 12.961], [4.319, 10.334, 13.577], [6.966, 6.978, 15.693], [7.99, 1.759, 11.464], [2.949, 0.991, 15.67], [8.841, 8.842, 11.297], [0.736, 1.242, 14.291], [4.244, 3.53, 14.917], [5.123, 8.855, 12.496]]}, "run_times": ["melt and quench of 2 cells with the learned potential PET-MAD, 64 runs (165 atoms): 2,443 to 5,454 s each on 4 vCPUs (AMD EPYC, Intel Xeon).", "r²SCAN relaxation, 128 runs (165 atoms): 82 to 1,142 s each on 16 vCPUs (AMD EPYC, Intel Xeon).", "HSE06 single point, 4 runs (165 atoms): 401 to 666 s each on 16 vCPUs (AMD EPYC)."]}